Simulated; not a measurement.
{"formula": "GaN", "space_group": "P6_3mc", "property": "the electronic and static permittivities, Born charges and optical vibrations at Γ", "method": {"name": "the dielectric response, starting from the crystal as relaxed in r²SCAN+rVV10", "program": "our DFT code", "run_in": "r²SCAN+rVV10", "as_run": ["Our DFT code calculated the response to a field by perturbation theory in r²SCAN, and the vibrations at Γ from displacements in r²SCAN+rVV10, for the relaxed crystal."], "by_quantity": ["birefringence: r²SCAN, of the electrons alone, at long wavelengths; in size", "electronic permittivity: r²SCAN", "refractive index: r²SCAN, of the electrons alone, at long wavelengths"], "in_general": "Perturbation theory gives the electronic permittivity and, except in most magnets, the Born charges. Where it can't take the ground state's functional, another stands in. Harmonic vibrations give the ions' part. Against measurements, r²SCAN's electronic permittivity was typically 5% off (HSE06's 2%), at worst 31% high or 66% low, and the top frequency 3%. Across 120 crystals, r²SCAN's static permittivity was typically 4% off below 20, and 21% above. Our DFT code gives the electrons' response and force constants. A repeat uses VASP. Our own scripts take slopes where runs give only forces or Berry phases, impose symmetry and sum rules, find the modes, and apply Gonze and Lee's formulas."}, "notes": ["Our DFT code calculated the response to a field by perturbation theory in r²SCAN, and the vibrations at Γ from displacements in r²SCAN+rVV10, for the relaxed crystal."], "values": {"electronic_permittivity": "5.4 (in r²SCAN)", "static_permittivity": 9.8, "refractive_index": "2.323 (in r²SCAN)", "birefringence": "0.035 (in r²SCAN)", "lowest_optical_vibration_at_Γ_in_cm⁻¹": 141, "highest_vibration_at_Γ_without_the_longitudinal_shift_in_cm⁻¹": 701, "highest_vibration_at_Γ_with_the_longitudinal_shift_in_cm⁻¹": 745}, "structure": {"cell": {"a": 3.176, "c": 5.173}, "sites": [["Ga", "2b", "1/3", "2/3", 0], ["N", "2b", "1/3", "2/3", 0.3768]], "relaxed_in": "r²SCAN+rVV10", "starting_structure": "a calculated one from the Materials Project"}, "notes_on_the_results": {"notes": ["Electronic permittivity ε∞, with the ions held: 5.34 in the plane of a and b and 5.50 along c, with a mean of 5.40. Well below the gap and above the vibrations, the mean gives a refractive index of 2.323, and the birefringence is 0.035, with the higher index for a field along c.", "Born charges in e, as means over directions: Ga +2.67, N −2.67. For a shift and a field along c they are +2.76 and −2.76.", "Static permittivity, with the ions free and the cell held: 9.47 in the plane of a and b and 10.5 along c, with a mean of 9.80. Of the 4.40 that the ions add to the mean, 2.75 comes from the vibration at 559 cm⁻¹ (kinetic energy 83% N and 17% Ga) and 1.65 from that at 536 cm⁻¹ (83% N and 17% Ga). The polar vibrations' mean frequency, weighted by what each adds and taken over inverse squares, is 550 cm⁻¹.", "Optical vibrations at Γ, without the longitudinal shift, in cm⁻¹: 141 (×2), 337, 536*, 559* (×2), 570 (×2), 701. Those marked * are infrared-active. The lowest one's kinetic energy is 88% Ga and 12% N, and the highest one's 100% N. With the field that a long polar wave brings, the highest frequency in any direction is 745 cm⁻¹, and that vibration's kinetic energy is 83% N and 17% Ga."]}, "run_times": {"this_calculation": ["Our DFT code, r²SCAN+rVV10 finite-difference Γ-point phonons with their ground state (4 atoms, 486 k-points): 56 s on 4 vCPUs (Intel Xeon).", "Our DFT code, r²SCAN DFPT permittivity and Born charges with their ground state (4 atoms, 486 k-points, 600-point k-mesh for the field's response in a reduced basis): 55 s on 4 vCPUs (Intel Xeon).", "Together these used 7.4 vCPU-minutes."]}}